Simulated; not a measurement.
{"formula": "AgNb4O9(AsO4)", "space_group": "Cmcm", "property": "relaxed structure and formation energy", "method": {"name": "r²SCAN", "program": "dft", "known_error": "On oxides and halides in our tests, it missed measured formation enthalpies by 0.07 eV per atom and volumes by 1% on average. Its competing phases and elements may have used any of our builds. Put on one zero, their energies agreed within 0.13 meV per atom in nine of ten, but about one magnetic run in fifty ended in another state."}, "notes": ["A learned potential took the relaxation's first steps, and DFT finished it. No distortion of lower symmetry was looked for, except any that an order of spins or orbitals brings, so the crystal may be unstable against one.", "The hull is built from a list of measured and predicted phases of these elements, in the same method. Most of those were relaxed by a learned potential and then loosely by DFT, which in a few left the potential's cell as it was.", "In our tests the cohesive energies of 22 transition metals missed by 0.4 eV per atom on average, and a compound carries its elements' errors in proportion.", "A label such as Nb1 counts that element's sites, in the structure's order.", "The formation energy is relative to fcc Ag, bcc Nb, black As (not its usual form) and O₂ molecules.", "r²SCAN puts Cu's and Ag's filled d levels too high, so such a compound's gap is typically 0.8 to 1.5 eV too narrow, and can close."], "values": {"formation_energy_eV_per_atom": -2.403, "energy_above_hull_meV_per_atom": 6, "cohesive_energy_eV_per_atom": 6.0, "band_gap_eV": 2.79, "gap_is_direct": true, "least_direct_gap_eV": 2.79, "density_g_per_cm3": 4.61, "volume_Å3_per_atom": 14.45, "magnetic_order": "none", "dimensions_of_bonding": 3, "is_polar": false, "nearest_neighbours_Å": {"As–O": 1.69, "Nb–O": 1.81, "Ag–O": 2.23}, "neighbours": {"Ag": "7 O (1 at 2.23, 2 at 2.42 and 4 at 2.95 Å)", "Nb1": "6 O (2 at 1.81, 2 at 1.99 and 2 at 2.29 Å) [NbO₆ octahedron, uneven bonds, angles 70 to 106°]", "Nb2": "6 O at 1.85 to 2.12 Å [NbO₆ octahedron, uneven bonds, angles 79 to 98°]", "As": "4 O (2 at 1.69 and 2 at 1.70 Å) [AsO₄ tetrahedron, angles 103 to 112°]", "O1": "2 Nb at 1.93 Å (138° apart) and 1 Ag at 2.23 Å", "O2": "1 As at 1.70 Å and 2 Nb at 2.29 Å", "O3": "1 As at 1.69 Å, 1 Nb at 2.12 Å (As–O–Nb 134°) and 1 Ag at 2.42 Å", "O4": "2 Nb at 1.85 and 1.99 Å (159° apart)", "O5": "2 Nb at 1.81 and 2.11 Å (153° apart) and 1 Ag at 2.95 Å"}, "shortest_distances_of_other_pairs_Å": {"Ag–As": 3.09, "Ag–Nb": 3.43, "Nb–Nb": 3.61}, "lowest_mixture_of_other_formulas": [{"formula": "Nb9O21(AsO4)", "space_group": "C2", "share_of_atoms": 0.767, "formation_energy_eV_per_atom": -2.746, "structure_is_from": "the Materials Project"}, {"formula": "Ag3AsO4", "space_group": "C2/c", "share_of_atoms": 0.14, "formation_energy_eV_per_atom": -0.757, "structure_is_by_analogy": true}, {"formula": "NbO(AsO4)", "space_group": "P4/n", "share_of_atoms": 0.092, "formation_energy_eV_per_atom": -2.112, "structure_is_from": "OQMD"}], "energy_above_that_mixture_meV_per_atom": 6}, "structure": {"cell": {"a": 10.446, "b": 10.472, "c": 10.043}, "sites": [["Ag", "4c", 0, 0.047, 0.25], ["Nb", "8e", 0.3204, 0, 0], ["Nb", "8g", 0.1727, 0.7689, 0.25], ["As", "4c", 0, 0.3421, 0.25], ["O", "4c", 0, 0.8345, 0.25], ["O", "8f", 0, 0.4331, 0.1104], ["O", "8g", 0.126, 0.2415, 0.25], ["O", "16h", 0.1521, 0.3452, 0.6111], ["O", "16h", 0.216, 0.0813, 0.6166]], "relaxed_in": "r²SCAN", "before_relaxation": {"source": "a guess, made by putting other elements into another crystal's structure, and relaxing or resizing it with learned potentials", "space_group": "Cmc2_1", "cell": {"a": 10.452, "b": 10.447, "c": 10.058}, "sites": [["Ag", "4a", 0, 0.0465, 0], ["Nb", "8b", 0.1726, 0.2313, 0.4942], ["Nb", "8b", 0.1802, 0.4996, 0.7443], ["As", "4a", 0, 0.342, 0.9947], ["O", "4a", 0, 0.1657, 0.4943], ["O", "4a", 0, 0.4323, 0.8546], ["O", "4a", 0, 0.4332, 0.1343], ["O", "8b", 0.1262, 0.2409, 0.9952], ["O", "8b", 0.1521, 0.3452, 0.3552], ["O", "8b", 0.1521, 0.3447, 0.6339], ["O", "8b", 0.2151, 0.08, 0.6275], ["O", "8b", 0.2159, 0.081, 0.3616]]}}, "notes_on_the_results": {"notes": ["The crystal's relaxation began in space group Cmc2_1 with 38 atoms in the primitive cell, and ended within 0.03 Å of the higher symmetry of space group Cmcm.", "Through its 7 O, Ag shares faces with 2 Nb, an edge with 1 As, and corners with 6 Nb. Through its 6 O, Nb1 shares an edge with 1 Nb, and corners with 2 Ag, 4 Nb (Nb–O–Nb 153 to 159°) and 2 As. Through its 6 O, Nb2 shares a face with 1 Ag, and corners with 1 Ag, 5 Nb (Nb–O–Nb 138 to 159°) and 1 As. Through its 4 O, As shares an edge with 1 Ag, and corners with 6 Nb.", "No other structure of this formula was found to lie lower.", "No moments survive from a start with parallel spins.", "The band gap is direct, at the zone-boundary point k = (0, 1, 0). Here k is in the reciprocal axes of the conventional cell."]}, "run_times": {"relaxation_and_ground_state": ["The learned potential PET-MAD, first guess at the structure, which DFT may not use (38 atoms): 14 s on 4 vCPUs (AMD EPYC).", "r²SCAN single point (38 atoms, 3×3×3 k-mesh, spin-polarised): 20 s on 16 vCPUs (AMD EPYC).", "r²SCAN relaxation, 2 runs (38 atoms): 27 s (72 k-points, 2 steps) and 39 s (3×3×3 k-mesh, 10 steps) on 16 vCPUs (AMD EPYC).", "r²SCAN single point with band energies, 2 runs (38 atoms, 3×3×3 k-mesh): 11 s (bands at 4 k-points) and 27 s (bands at 42 k-points) on 16 vCPUs (AMD EPYC).", "Together these used 34 vCPU-minutes."]}}